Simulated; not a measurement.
{"material": "amorphous SiO₂/largely crystalline HfO₂ with an oxide layer of 50% Ba and 50% La", "family": "dipole layers between amorphous silica and largely crystalline hafnia", "design": {"dopant": "Ba", "codopant": "La", "share": 50}, "added_cations_1e14_per_cm2": {"Ba": 3.63, "La": 3.63}, "method": "Learned potentials made this structure. NEP89 quenched the two films, and PET-MAD relaxed them, and then, with every mass set to 25 u, melted the middle of the stack at 5000 K, held it at 3200 K for 4.5 ps, cooled it to 1400 K in 9 ps and then to 100 K, and relaxed it. r²SCAN at 500 eV (PAW, Γ point, dipole correction) then relaxed it for up to 12 steps, towards 0.12 eV/Å. Atoms tagged 0 stayed where the potentials put them, and those tagged 2 moved as one body. The undoped stacks' and crystalline oxides' values were calculated beforehand in the DFT code, with the same PAW files. A threshold shift is the vacuum step of a blank, which is the same stack with a layer of HfO₂, less this stack's.", "check_against_measurements": "This method missed its check: for six elements, differences between mean shifts were 0.32 V off, where 0.25 was allowed and predicting no change gives 0.44. That supports a large change's direction, and not its size. The other quantities are unchecked. No measured shift was compared for Ba.", "limits": "There is no silicon channel, gate metal or fixed charge, and the layer was put at the interface by hand. The potentials have no explicit long-range electrostatics. PET-MAD's energies favour large dipoles more than r²SCAN's do, so it probably exaggerates differences between layers. The slab's free faces can set its gap. The melt's height is fixed by an assumed volume for each oxide, which the added thickness mostly repeats.", "note": "This is one small glass. Its step scatters from glass to glass by 0.6 to 1.2 V, depending on the layer, so only the mean of many is a prediction. A state's shares are as the DFT code divides it among the atoms, and another division would give other shares.", "zero_of_the_shifts": "The blank only adds HfO₂ to HfO₂, which should shift nothing, yet its vacuum step lies 0.26 ± 0.05 V from that of the stack with no layer, for an unknown cause. So the zero of these shifts is unsure by about that much, and those from the blank were mostly more negative than the measured ones.", "threshold_shift_of_all_cells_V": {"mean": -1.017, "standard_error": 0.071, "cells": 128, "mean_from_the_stack_with_no_layer": -0.752}, "r2SCAN": {"vacuum_step_hafnia_less_silica_eV": 0.497, "slab_gap_eV": 3.357, "highest_filled_state_shares": {"O": 0.96, "Si": 0.0, "Hf": 0.04, "Ba": 0.0, "La": 0.0}, "lowest_empty_state_shares": {"O": 0.65, "Si": 0.2, "Hf": 0.0, "Ba": 0.1, "La": 0.05}, "threshold_shift_V": -1.911, "largest_force_left_eV_per_angstrom": 0.1, "dopants": {"Ba": {"effective_coordination_number": 5.03, "oxygen_bond_angstrom": 2.746, "share_of_its_oxygens_on_Si": 0.79, "share_of_its_oxygens_on_Hf": 0.26}, "La": {"effective_coordination_number": 5.38, "oxygen_bond_angstrom": 2.426, "share_of_its_oxygens_on_Si": 0.56, "share_of_its_oxygens_on_Hf": 0.67}}, "Si_O_Si_bridges": 40, "oxygens_on_one_Si": 16, "O_O_bonds": 0}, "structure_from_the_learned_potentials": {"cell_angstrom": [10.5, 10.5, 30.0], "elements": "O O O O O Si Si O Si Si Si O Si Si O O O Si O Si Si O O Si Si Si O O O O O Si O O O O O O O O Si O O O Si O O O O O O O O Si O O O Si Si O Si Si Si O Si O Si O O O O O Hf O O O Hf O Hf O O O O O O O Hf O O O Hf Hf O O O O Hf O O O O O O Hf Hf O Hf O Hf O O Hf O O Hf Hf O O Hf O Hf O Hf O Hf O Hf O O Hf O Hf O O Hf O O O O O O O Hf Hf Ba La O Ba O O La La Ba O O O Ba O O O O La", "tags": "101011000000111100101101001100010011001110100001010111001011010010110110211222221212112212212221212111111112222111222112211211122212121221211211111111111111111111", "positions_angstrom": [[8.404, 5.71, 12.479], [6.463, 9.793, 5.498], [3.554, 0.972, 18.433], [7.145, 3.904, 5.879], [7.096, 3.355, 12.292], [9.299, 0.719, 9.216], [5.062, 9.721, 6.336], [4.737, 3.018, 6.422], [2.286, 0.317, 6.416], [1.471, 7.931, 7.685], [6.609, 5.971, 8.772], [3.157, 4.156, 8.152], [8.555, 4.097, 12.165], [8.365, 6.76, 11.244], [1.317, 8.158, 9.28], [1.385, 1.121, 12.703], [5.326, 6.929, 8.397], [5.747, 4.28, 6.614], [0.433, 5.765, 16.686], [3.699, 2.698, 7.612], [0.161, 8.568, 10.364], [4.817, 2.163, 11.445], [3.79, 0.089, 5.78], [5.475, 3.181, 12.58], [8.681, 3.822, 6.447], [6.807, 9.943, 8.766], [9.734, 9.819, 9.908], [8.082, 8.217, 11.874], [4.597, 8.189, 6.227], [6.177, 4.528, 8.165], [0.676, 4.201, 8.791], [3.743, 1.833, 10.286], [8.748, 3.639, 8.067], [8.982, 10.395, 5.559], [9.63, 3.396, 13.106], [7.052, 6.255, 10.316], [1.889, 9.407, 7.128], [8.011, 6.479, 8.051], [9.87, 2.036, 9.958], [7.666, 0.759, 9.205], [2.181, 4.32, 9.463], [4.516, 2.015, 8.831], [5.202, 2.336, 13.972], [9.978, 0.842, 7.775], [9.97, 1.032, 6.16], [5.452, 10.163, 7.876], [8.366, 7.775, 5.736], [2.503, 2.926, 10.334], [2.732, 6.909, 7.433], [1.07, 9.161, 11.578], [0.962, 0.732, 5.552], [5.566, 8.232, 12.526], [2.996, 0.403, 10.604], [10.082, 7.124, 16.958], [9.45, 2.54, 5.8], [2.49, 1.681, 7.29], [6.97, 10.48, 12.488], [7.912, 9.303, 6.077], [6.724, 9.078, 11.767], [6.342, 9.186, 10.131], [9.066, 6.73, 6.791], [2.1, 1.8, 18.092], [4.341, 6.862, 7.087], [4.889, 5.607, 6.182], [2.151, 10.41, 12.012], [9.337, 5.275, 6.109], [9.762, 3.56, 9.332], [3.257, 9.6, 12.829], [0.046, 7.358, 7.121], [2.373, 5.514, 10.471], [9.088, 4.311, 10.597], [7.828, 9.237, 7.711], [9.556, 9.428, 22.962], [3.706, 4.467, 15.297], [7.348, 3.801, 18.555], [0.169, 0.679, 22.682], [6.888, 7.678, 24.053], [5.737, 2.428, 24.492], [4.297, 2.426, 22.972], [2.928, 9.42, 24.434], [9.247, 9.69, 20.694], [0.484, 5.929, 24.498], [1.82, 2.504, 19.534], [5.737, 5.932, 24.492], [3.483, 7.411, 15.79], [8.823, 6.741, 18.082], [6.889, 4.179, 24.058], [2.927, 5.923, 24.446], [6.866, 8.666, 20.197], [0.17, 4.177, 22.685], [9.554, 2.429, 22.964], [5.381, 7.439, 19.884], [2.891, 0.677, 22.487], [5.417, 4.176, 22.676], [2.928, 2.419, 24.451], [2.39, 2.86, 16.905], [9.555, 5.929, 22.961], [4.126, 2.365, 20.817], [0.485, 2.426, 24.502], [0.1, 7.85, 19.772], [8.429, 1.484, 15.81], [9.111, 0.95, 18.671], [6.734, 2.663, 20.718], [5.667, 2.726, 18.98], [7.326, 7.739, 16.747], [4.715, 4.587, 12.604], [1.983, 7.502, 20.34], [5.418, 7.675, 22.666], [4.3, 5.925, 22.971], [2.894, 7.664, 22.486], [8.176, 2.432, 24.43], [8.528, 7.523, 20.16], [4.167, 4.142, 18.746], [4.056, 5.992, 20.885], [1.637, 7.674, 24.071], [1.635, 4.174, 24.078], [8.145, 4.178, 22.473], [1.67, 9.797, 19.984], [4.171, 2.549, 15.832], [8.144, 0.683, 22.473], [6.885, 0.679, 24.055], [9.381, 5.779, 20.892], [3.215, 0.481, 20.407], [8.176, 9.429, 24.422], [2.959, 4.164, 20.336], [3.23, 7.693, 18.836], [8.033, 0.974, 20.386], [2.892, 4.166, 22.494], [0.486, 9.426, 24.499], [4.302, 9.425, 22.964], [6.568, 9.529, 16.006], [1.637, 0.674, 24.073], [9.265, 2.538, 20.855], [0.173, 7.679, 22.677], [8.036, 4.278, 20.402], [5.737, 9.428, 24.485], [8.177, 5.932, 24.425], [4.241, 9.358, 20.821], [8.147, 7.676, 22.47], [6.508, 0.827, 18.943], [6.905, 6.061, 20.266], [5.415, 0.678, 22.67], [10.376, 9.795, 18.821], [7.596, 0.442, 17.226], [1.814, 3.682, 12.891], [2.912, 9.265, 17.008], [9.133, 7.517, 15.711], [9.305, 0.72, 13.612], [1.725, 5.585, 19.698], [9.813, 7.176, 10.546], [4.957, 6.268, 14.354], [5.147, 10.284, 14.065], [3.693, 7.699, 10.768], [5.787, 7.384, 17.983], [0.612, 8.387, 17.32], [5.765, 2.354, 16.911], [8.414, 4.163, 16.239], [8.521, 9.223, 17.814], [1.131, 0.568, 17.651], [3.657, 0.62, 15.566], [6.723, 6.157, 15.594], [2.678, 5.599, 17.209]]}, "structure_after_r2SCAN": {"cell_angstrom": [10.5, 10.5, 30.0], "elements": "O O O O O Si Si O Si Si Si O Si Si O O O Si O Si Si O O Si Si Si O O O O O Si O O O O O O O O Si O O O Si O O O O O O O O Si O O O Si Si O Si Si Si O Si O Si O O O O O Hf O O O Hf O Hf O O O O O O O Hf O O O Hf Hf O O O O Hf O O O O O O Hf Hf O Hf O Hf O O Hf O O Hf Hf O O Hf O Hf O Hf O Hf O Hf O O Hf O Hf O O Hf O O O O O O O Hf Hf Ba La O Ba O O La La Ba O O O Ba O O O O La", "tags": "101011000000111100101101001100010011001110100001010111001011010010110110211222221212112212212221212111111112222111222112211211122212121221211211111111111111111111", "positions_angstrom": [[8.434, 5.752, 12.462], [6.463, 9.793, 5.498], [3.45, 1.339, 18.126], [7.145, 3.904, 5.879], [7.09, 3.455, 12.152], [9.288, 0.736, 9.218], [5.062, 9.721, 6.336], [4.737, 3.018, 6.422], [2.286, 0.317, 6.416], [1.471, 7.931, 7.685], [6.609, 5.971, 8.772], [3.157, 4.156, 8.152], [8.569, 4.147, 12.112], [8.359, 6.802, 11.237], [1.311, 8.178, 9.267], [1.352, 1.171, 12.623], [5.326, 6.929, 8.397], [5.747, 4.28, 6.614], [0.278, 6.117, 16.414], [3.699, 2.698, 7.612], [0.153, 8.59, 10.351], [4.792, 2.236, 11.453], [3.79, 0.089, 5.78], [5.468, 3.408, 12.453], [8.681, 3.822, 6.447], [6.807, 9.943, 8.766], [9.715, 9.827, 9.883], [8.078, 8.251, 11.875], [4.597, 8.189, 6.227], [6.177, 4.528, 8.165], [0.676, 4.201, 8.791], [3.734, 1.868, 10.287], [8.748, 3.639, 8.067], [8.982, 10.395, 5.559], [9.639, 3.437, 13.038], [7.05, 6.278, 10.308], [1.889, 9.407, 7.128], [8.011, 6.479, 8.051], [9.856, 2.055, 9.952], [7.657, 0.776, 9.17], [2.177, 4.341, 9.457], [4.516, 2.015, 8.831], [5.188, 2.692, 13.897], [9.978, 0.842, 7.775], [9.97, 1.032, 6.16], [5.452, 10.163, 7.876], [8.366, 7.775, 5.736], [2.503, 2.961, 10.329], [2.732, 6.909, 7.433], [1.065, 9.185, 11.547], [0.962, 0.732, 5.552], [5.555, 8.401, 12.5], [3.008, 0.43, 10.585], [9.979, 7.512, 16.646], [9.45, 2.54, 5.8], [2.49, 1.681, 7.29], [7.046, 10.598, 12.353], [7.912, 9.303, 6.077], [6.758, 9.158, 11.746], [6.359, 9.176, 10.109], [9.066, 6.73, 6.791], [1.981, 2.154, 17.85], [4.341, 6.862, 7.087], [4.889, 5.607, 6.182], [2.125, 10.444, 11.981], [9.337, 5.275, 6.109], [9.766, 3.574, 9.326], [3.214, 9.642, 12.818], [0.046, 7.358, 7.121], [2.348, 5.568, 10.421], [9.106, 4.371, 10.554], [7.828, 9.237, 7.711], [9.54, 9.788, 22.678], [3.588, 4.723, 15.05], [7.302, 4.163, 18.288], [0.153, 1.038, 22.398], [6.871, 8.037, 23.769], [5.72, 2.787, 24.208], [4.28, 2.786, 22.688], [2.912, 9.779, 24.15], [9.228, 10.054, 20.409], [0.468, 6.288, 24.214], [1.754, 2.851, 19.3], [5.72, 6.291, 24.208], [3.34, 7.684, 15.569], [8.729, 7.182, 17.776], [6.872, 4.538, 23.774], [2.911, 6.282, 24.162], [6.85, 9.043, 19.939], [0.153, 4.536, 22.401], [9.537, 2.788, 22.68], [5.362, 7.821, 19.626], [2.875, 1.036, 22.203], [5.4, 4.536, 22.392], [2.912, 2.778, 24.167], [2.228, 3.203, 16.646], [9.539, 6.288, 22.677], [4.107, 2.726, 20.513], [0.468, 2.785, 24.218], [0.048, 8.205, 19.448], [8.361, 1.91, 15.608], [9.009, 1.333, 18.408], [6.711, 3.06, 20.485], [5.632, 3.094, 18.778], [7.248, 8.175, 16.476], [4.749, 4.825, 12.332], [1.913, 7.874, 20.07], [5.402, 8.034, 22.382], [4.283, 6.284, 22.687], [2.878, 8.024, 22.202], [8.159, 2.791, 24.146], [8.494, 7.884, 19.917], [4.08, 4.452, 18.418], [4.042, 6.326, 20.588], [1.62, 8.033, 23.787], [1.618, 4.533, 23.794], [8.128, 4.538, 22.189], [1.633, 10.148, 19.67], [4.103, 2.858, 15.73], [8.128, 1.042, 22.189], [6.869, 1.038, 23.771], [9.367, 6.135, 20.608], [3.163, 0.831, 20.125], [8.159, 9.788, 24.138], [2.928, 4.525, 20.07], [3.118, 8.024, 18.545], [7.984, 1.332, 20.136], [2.876, 4.525, 22.21], [0.469, 9.785, 24.215], [4.285, 9.784, 22.68], [6.475, 9.968, 15.713], [1.62, 1.034, 23.789], [9.245, 2.896, 20.57], [0.156, 8.038, 22.393], [8.041, 4.628, 20.122], [5.72, 9.788, 24.201], [8.16, 6.291, 24.141], [4.202, 9.71, 20.522], [8.13, 8.035, 22.186], [6.406, 1.178, 18.781], [6.882, 6.435, 19.966], [5.398, 1.038, 22.386], [10.28, 10.161, 18.518], [7.459, 0.903, 16.993], [1.814, 3.731, 12.926], [2.833, 9.594, 16.762], [9.046, 7.915, 15.389], [9.327, 0.787, 13.655], [1.679, 5.928, 19.444], [9.8, 7.205, 10.522], [4.845, 6.538, 14.196], [5.112, 10.658, 13.846], [3.705, 7.716, 10.784], [5.704, 7.885, 17.714], [0.528, 8.756, 16.991], [5.754, 2.579, 16.726], [8.382, 4.565, 15.987], [8.456, 9.669, 17.444], [1.019, 0.927, 17.389], [3.557, 0.994, 15.297], [6.632, 6.549, 15.386], [2.52, 5.936, 16.988]]}, "run_times": ["melt and quench of 2 cells with the learned potential PET-MAD, 64 runs (162 atoms): 1,986 to 5,332 s each on 4 vCPUs (AMD EPYC, Intel Xeon).", "r²SCAN relaxation, 128 runs (162 atoms): 138 to 1,000 s each on 16 vCPUs (AMD EPYC, Intel Xeon).", "HSE06 single point, 4 runs (162 atoms): 457 to 751 s each on 16 vCPUs (AMD EPYC)."]}